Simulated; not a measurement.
{"film": "amorphous InGaZnO₄ (cooled at 3 K/ps)", "defect": "one added H", "series": "Added H atoms in amorphous InGaZnO₄ (cooled at 3 K/ps), from site to site", "method": "Plane-wave PAW DFT in our DFT code, at the one k-point (¼, ¼, ¼) and at the film's own fixed lattice. r²SCAN found the structures, with the middle of a smooth cutoff at 330 eV in the searches and then at 540 eV. HSE06, DD-PBE0 and HISS are single points at those structures, at 510 eV. DD-PBE0 has 1/ε∞ = 0.275 of exact exchange, by the film's calculated ε∞, and HISS is a double range-separated hybrid. An even number of electrons was relaxed without spin, and then tested for a lower magnetic state in r²SCAN, but in the hybrids only at saddles with a narrow gap. \"HSE06, relaxed\" is no single point, but has each structure converged again in HSE06. At each charge DFT relaxed starting structures about the site, and for a full shell that stayed there a learned potential proposed more. The lowest form at the site was taken, which needn't be the lowest in the cell. Where hops were searched, it then settled, step by step, into any lower minimum that it reaches with its electrons kept, either over less than 0.2 eV or, if that minimum is no hop away, by a way no higher than its lowest hop. Values are for the settled form unless they say otherwise. H was searched throughout one sphere, of radius 3.5 Å about an O, so its forms lie at different places. At +1 it's a hydroxyl. At −1 it was searched as H⁻ on metal, and separately as a hydroxyl beside two electrons that metals trap within 4.2 Å of the H, and a level takes the lower of those in each method unless it says otherwise. That second search mostly began by drawing two metals together as the O between them made way. It had no learned potential, hops or settling, so how fast its form arises is unknown, and charge 0 wasn't started from it. A formation energy has the Fermi level at the conduction edge, counts O from ½O₂ and H from ½H₂ at rest, and has Kumagai and Oba's correction for a charge's images. A level (q/q′) is the Fermi level at which those charges tie. Levels are counted from the same method's conduction edge in the perfect cell, with its atoms at rest, so a negative one is in the gap and a positive one in the band. That edge is at Γ, from a 2×2×2 mesh. Electrons that spread over more than a quarter of the atoms are the band's, and give no value. Atoms' shares and charges, lengths and harmonic wavenumbers are r²SCAN's. A free energy adds the ideal gas and three modes for each atom that comes or goes, and no other change in the film's vibrations or edges. To see whether the glass itself had relaxed, each full shell's form was undone, with any missing O put back in the best of up to 25 holes. A form one hop away wasn't, and may include such a gain. It's the end of one of the lowest few hops, and others may end lower. In, Ga and Zn count as bonded to O within 2.65, 2.35 and 2.5 Å, and to H within 2.45, 2.2 and 2.25. A bond to O is broken or made if it passes that by 0.15 Å on both sides. Coordinates are in Å from the O, the vacant site, the H or the middle of two H.", "film's_making": "The film is modelled by 8 cubic, periodic and stoichiometric cells of 168 atoms, with no surface and no hydrogen of their own. A learned potential cooled each from a melt, at 3 K/ps from 1,900 to 700 K, at no pressure. r²SCAN relaxed the cells to zero pressure, though a cube keeps a shear stress of about 1 GPa, and aged them: it put a vacancy (neutral, and +2) or a proton at each O, or a hydride beside each metal atom, relaxed, undid that and relaxed again, and kept any form that was over 0.04 eV lower with no O–O or metal–metal bond. A wider search can still find lower ones. A sputtered or ALD film isn't made so, and its structure may differ.", "known_errors": "At 34 sites r²SCAN's search was repeated with twice the effort and another seed. Of their 60 forms, 49 kept their energy within 0.05 eV. Seven came out lower, by up to 0.4 eV (about 30% of r²SCAN's gap), and four higher, by up to 0.75. Forms in five compositions were relaxed again in cells eight times as large, in r²SCAN at the lower cutoff and with no new search. Some bare vacancies then gave their electrons to the band, and fell by 0.4 to 1.5 eV (30% of r²SCAN's gap or more), so the small cell can hold forms that a film wouldn't. They were all three neutral ones whose filled level lay within 0.3 eV of the conduction edge, three of 13 from there to 0.7, and seven of nine at +1 within 0.6, but none of 13 deeper forms. With electrons kept at the defect, 39 levels moved by 0.05 eV (root mean square; 4% of that gap), and 81 formation energies by 0.06, but 20 others, in which more than five atoms move over 0.5 Å, by 0.18 (15%). At the same structures, 16 r²SCAN levels differed in VASP by 0.04 eV, and 40 formation energies by 0.07 (root mean squares; 3 and 5% of the gap). From each method's conduction edge, 29 levels lay on average 0.57 eV higher in r²SCAN than in the RPA with G₀W₀'s edge, and 0.40 higher in HSE06 (19 and 14% of G₀W₀'s gap). DD-PBE0's and HISS's differed from the RPA's by 2 and 5% of it (root mean squares), though their gaps are 17% wider. Those tests were made before the hydroxyl was searched at −1. With about twice the starts its energy stayed within 0.05 eV at 17 of 24 sites, fell at six, by up to 0.3 eV (about 25% of r²SCAN's gap), and rose at one, by 0.4. A site then also starts from the whole cell's other minima, which lowered about one in eight, by a median of 0.3 eV and up to 1.2. Others may be missed by as much. In cells eight times as large, 20 forms with two electrons trapped beside one H were relaxed again too. Five of the nine whose filled level lay over r²SCAN's conduction edge or within 0.3 eV of it gave them to the band, but none of 11 deeper ones. With their electrons kept, their levels moved by 0.05 eV (root mean square; 3% of r²SCAN's gap). With the hydroxyl, 13 r²SCAN levels differed in VASP by 0.02 eV (2% of the gap), and 11 lay on average 0.57 eV over the RPA's, HSE06's 0.36 over, DD-PBE0's 0.04 under and HISS's 0.06 over (19, 12, 1 and 2% of G₀W₀'s gap). The correction for images puts its whole charge at the H, which by a model of two point charges lowers its level by about 0.02 eV.", "lab_check": "We found no measured thermodynamic level or formation energy of this defect in an amorphous film, so those and their trends with composition are unchecked. r²SCAN and HSE06 make H a shallow donor in crystalline ZnO, In₂O₃ and β-Ga₂O₃, as H or muonium is observed to be, while DD-PBE0 and HISS put its (+1/−1) level 0.3 eV under β-Ga₂O₃'s conduction edge. In dense amorphous InGaZnO₄ each method makes the lowest H⁺ stabler than the lowest H⁻ up to the conduction edge, in all eight cells, and in HSE06 no neutral atom was stable at any of 58 sites, as measured carriers and muons imply. A hydroxyl beside two trapped electrons, which was searched after that check, is stabler than the cell's lowest H⁺ at the edge in one of them in DD-PBE0 and HISS, and in none in r²SCAN or HSE06. With no bar set, H⁻'s filled level there (at the 50 or so sites where it stood out from the valence band) was on average 27% shallower in HSE06 than a measured state that grows with H but may be OH's, and 3 to 6% deeper in HISS and DD-PBE0. Five of hydrogen's harmonic wavenumbers in crystalline ZnO and In₂O₃ were 5.3% from measured ones in r²SCAN (root mean square, with the stretches' anharmonicity taken out), which just misses our bar of 5%. HSE06's gap of amorphous InGaZnO₄ is 21% under measured ones, and DD-PBE0's and HISS's are 8 to 9% over.", "cell": {"atoms": "In24 Ga24 Zn24 O96", "side_Å": 12.95, "film's_density_g/cm³": 5.88}, "site": "cell 2, site 90, an O that was chosen at random, apart from its cell's others", "cell's_gap_eV": {"r²SCAN": 1.56, "HSE06": 2.73, "DD-PBE0": 3.67, "HISS": 3.66, "HSE06, relaxed": 2.78}, "calculated_static_permittivity_in_the_correction": 12.8, "charges": [{"charge": "+1", "starting_structures": "57, of which 17 went to another place or bonding", "hydrogen_is": "a hydroxyl", "hydrogen": [{"nearest_O_Å": 0.968, "next_O_Å": 2.59, "between_those_O_Å": 3.46, "nearest_O's_metals": "Zn at 2.01 Å (4 O), In at 2.06 Å (5 O)", "Bader_charge_e": 0.59}], "from_the_chosen_site_Å": 2.55, "film's_change": {"furthest_move": "In by 2.08 Å", "move_over_0.5_Å": "2 In, 2 Zn, 1 Ga and 3 O", "bonds_broken": "4 In–O, 2 Ga–O and 2 Zn–O", "bonds_made": "3 In–O, 2 Ga–O and 2 Zn–O"}, "atoms_within_3.5_Å_xyz": "H 0.00 0.00 0.00; O 0.14 -0.66 -0.69; Zn 0.59 -2.41 0.19; In 1.28 0.15 -2.21; O 0.08 0.67 2.50; O -1.02 -2.06 1.29; O -2.56 0.18 -0.68; O 1.79 -1.61 1.47; Ga -2.37 -1.58 -0.03; O -0.63 3.02 -0.03; O -0.69 1.17 -2.78; Ga 3.04 -0.70 0.47; O 2.84 1.10 0.88; Ga 0.80 -1.05 2.94; O 1.94 2.05 -1.62; In -2.51 2.18 0.26; O 3.02 -0.94 -1.41", "H's_wavenumbers_cm⁻¹": [3705, 936, 587], "formation_energy_eV": {"r²SCAN": -0.98, "HSE06": -0.68, "DD-PBE0": -0.27, "HISS": -0.19, "HSE06, relaxed": -0.64}, "of_which_the_images'_correction_in_r²SCAN_eV": 0.07}, {"charge": "0", "searched_without": "any start from the hydroxyl beside trapped electrons, which with one electron may be a form too, and the lowest", "starting_structures": "2, of which 1 gave electrons to the conduction band", "hydrogen_is": "H on metal", "hydrogen": [{"nearest_O_Å": 2.324, "its_metals": "Zn at 1.81 Å (4 O), Zn at 1.94 Å (4 O)", "Bader_charge_e": -0.2}], "from_the_chosen_site_Å": 2.55, "film's_change": {"furthest_move": "Zn by 0.17 Å"}, "formation_energy_eV": {"r²SCAN": 1.81, "HSE06": 2.18, "DD-PBE0": 2.21, "HISS": 2.34}}, {"charge": "−1", "searched_as": "H⁻ on metal", "starting_structures": "45, of which 5 went to another place or bonding and 12 gave electrons to the conduction band", "hydrogen_is": "H on metal", "hydrogen": [{"nearest_O_Å": 2.542, "its_metals": "Zn at 1.81 Å (4 O), Zn at 1.97 Å (4 O), Ga at 2.03 Å (5 O)", "Bader_charge_e": -0.5}], "from_the_chosen_site_Å": 2.24, "film's_change": {"furthest_move": "O by 0.32 Å"}, "atoms_within_3.5_Å_xyz": "H 0.00 0.00 0.00; Zn 0.17 1.32 -1.22; Zn -0.53 -1.86 0.36; Ga -1.63 0.59 1.04; O -1.61 1.94 -0.32; O -1.05 -0.98 2.11; O -2.36 -0.98 -0.19; O 1.69 1.99 -0.15; Ga 1.09 2.01 1.54; O 1.09 -2.48 -0.57; O -0.53 1.66 2.33; O 0.90 0.24 -2.78; Zn 0.77 -1.86 -2.40; O 1.92 0.47 2.44; In 2.59 -1.30 1.41; O 3.25 -0.22 -0.19", "H's_wavenumbers_cm⁻¹": [1195, 884, 690], "highest_filled_Kohn–Sham_level_with_over_8%_on_H,_where_near_or_over_the_valence_edge_eV": {"r²SCAN": -0.76, "HSE06": -1.67, "DD-PBE0": -2.57, "HISS": -2.41, "HSE06, relaxed": -1.75}, "formation_energy_eV": {"r²SCAN": 1.11, "HSE06": 1.0, "DD-PBE0": 0.6, "HISS": 0.72, "HSE06, relaxed": 0.97}, "of_which_the_images'_correction_in_r²SCAN_eV": 0.12, "to_add_for_a_free_energy_eV": {"for its H, against 0.05 bar of H₂": {"100 °C": 0.29, "250 °C": 0.41}}}, {"charge": "−1", "searched_as": "a hydroxyl beside two trapped electrons", "starting_structures": "96, of which 42 gave electrons to the conduction band, 18 went to another place or bonding and 3 trapped their charge elsewhere in the film", "hydrogen_is": "a hydroxyl", "hydrogen": [{"nearest_O_Å": 0.975, "next_O_Å": 1.89, "between_those_O_Å": 2.84, "nearest_O's_metals": "In at 2.18 Å (5 O), In at 2.26 Å (4 O)", "Bader_charge_e": 0.57}], "trapped_electrons": {"of_the_highest_filled_level": "Ga with 3 O has 19% (and gains 0.60 e), In with 4 O has 18% (and gains 0.54 e)", "closest_of_those_metals": "Ga–In at 2.67 Å, against 3.39 in the perfect film"}, "from_the_chosen_site_Å": 3.39, "film's_change": {"furthest_move": "O by 2.13 Å", "move_over_0.5_Å": "5 O, 2 Zn, 2 Ga and 1 In", "bonds_broken": "2 In–O, 3 Ga–O and 3 Zn–O", "bonds_made": "2 In–O, 3 Ga–O and 3 Zn–O"}, "atoms_within_3.5_Å_xyz": "H 0.00 0.00 0.00; O -0.41 0.02 -0.89; O 0.97 0.43 1.56; Ga 1.80 1.56 0.46; In -1.60 -1.88 -0.61; Zn 0.97 -1.58 1.78; In -0.99 2.10 -1.16; O 0.17 -2.56 0.37; O 1.18 2.33 -1.11; O -1.14 2.77 0.82; O 2.10 -1.93 -1.75; O 3.29 0.79 -0.46", "H's_wavenumbers_cm⁻¹": [3513, 1092, 713], "trapped_electrons'_Kohn–Sham_level_eV": {"r²SCAN": -0.86, "HSE06": -1.56, "DD-PBE0": -2.42, "HISS": -2.16, "HSE06, relaxed": -1.6}, "formation_energy_eV": {"r²SCAN": 1.02, "HSE06": 0.93, "DD-PBE0": 0.59, "HISS": 1.02, "HSE06, relaxed": 0.9}, "of_which_the_images'_correction_in_r²SCAN_eV": 0.04, "relaxed_at_+1,_in_r²SCAN_at_the_lower_cutoff": {"over_the_form_given_at_+1_eV": 0.92, "film's_furthest_atom_from_its_first_place_Å": 1.27}}], "level_(+1/−1)_from_the_conduction_edge_eV": {"r²SCAN": 1.0, "HSE06": 0.81, "DD-PBE0": 0.43, "HISS": 0.46, "HSE06, relaxed": 0.77}, "that_level_with_each_form_at_−1_eV": {"searched as H⁻ on metal": {"r²SCAN": 1.04, "HSE06": 0.84, "DD-PBE0": 0.44, "HISS": 0.46, "HSE06, relaxed": 0.81}, "searched as a hydroxyl beside two trapped electrons": {"r²SCAN": 1.0, "HSE06": 0.81, "DD-PBE0": 0.43, "HISS": 0.61, "HSE06, relaxed": 0.77}}, "stable_charge_at_the_conduction_edge,_before_any_hop": {"r²SCAN": "+1", "HSE06": "+1", "DD-PBE0": "+1", "HISS": "+1", "HSE06, relaxed": "+1"}, "those_methods_agree_on_it": true, "notes": ["At charge +1, it settled further once its search was pooled with another in this cell.", "At charge +1, the film doesn't go back once the defect is undone, but in r²SCAN stays 0.19 eV over where it began.", "At charge 0, in relaxed HSE06, the electrons lie in the conduction band, so there is no value.", "At charge 0, the program warns of gap_may_close in relaxed HSE06.", "At charge 0, relaxing in HSE06 led to another structure, with a move of 1.3 Å, so that has no value.", "In the second form at −1, the film doesn't go back once the defect is undone, but in r²SCAN stays 1.38 eV over where it began."], "note_on_the_runs": "A run of rough relaxations has up to four, with the time of all and the steps of the longest.", "run_times": ["rough r²SCAN relaxations of a search, in our DFT code, 33 runs (168 to 169 atoms): 53 to 618 s each on 8 vCPUs (AMD EPYC, Intel Xeon).", "relaxations with a learned potential, and not DFT, 2 runs (169 atoms): 7 to 9 s each on one shared H100.", "rough r²SCAN relaxations of a search, in our DFT code, 29 runs (168 to 169 atoms): 76 to 2,528 s each on 4 vCPUs (AMD EPYC, AMD EPYC 9755, Intel Xeon).", "r²SCAN relaxation and single point, in our DFT code, 7 runs (168 to 169 atoms): 190 to 509 s each on 8 vCPUs (AMD EPYC, Intel Xeon).", "single points in HSE06, DD-PBE0, HISS, with the search for lower states, in our DFT code, 2 runs (169 atoms): 41 to 51 s each on one H100.", "HSE06 relaxation and single point, in our DFT code, 2 runs (169 atoms): 22 to 25 s each on one H100.", "r²SCAN force constants by finite differences, in our DFT code, 3 runs (169 atoms): 250 to 602 s each on 8 vCPUs (AMD EPYC, Intel Xeon).", "single points in HSE06, DD-PBE0, HISS, with the search for lower states, in our DFT code, 3 runs (168 to 169 atoms): 37 to 118 s each on one H200.", "HSE06 relaxation and single point, in our DFT code, 3 runs (168 to 169 atoms): 25 to 62 s each on one H200.", "the molecule H₂ in each method, in our DFT code (2 atoms): 149 s on 8 vCPUs (AMD EPYC).", "single points in r²SCAN, HSE06, DD-PBE0, HISS, with the search for lower states, in our DFT code (168 atoms): 119 s on one H200.", "single points in HSE06, with the search for lower states, in our DFT code (168 atoms): 41 s on one H200."]}